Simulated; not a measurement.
{"formula": "K2MoF6", "space_group": "P-3m1", "property": "magnetocrystalline anisotropy and orbital moments", "method": {"name": "r²SCAN with spin–orbit coupling, in the projected form, by second variation, and then self-consistently", "program": "dft", "known_error": "Our tests hardly cover such a crystal, and so don't give its error. r²SCAN has no unique form for spins that can tilt. On 60 random magnets with small cells, in the DFT code but with older PAW data and coarser k-meshes, the spin–orbit part in its multicollinear form, which we trust less, differed from the projected form's by a median of 21%, and had the other sign for 6."}, "notes": ["These values belong to the calculated collinear order, which may well not be the real one, and another order would have others.", "With 4d and 5d ions we have set three insulators against measurements, whose sizes are uncertain by a factor of two or three. For SrRu₂O₆ and NaOsO₃ r²SCAN gave the measured easy axis, but a smaller size, by up to about five times, or fifteen with canting left out. For (NH₄)₂ReF₆, with rubidium standing in for its ammonium, it gave about twice the size that a powder's susceptibility suggests, and the other sign.", "The anisotropy is for 0 K, and includes the dipolar energy. We haven't tested the orbital moments against measurements.", "The remaining notes are on the crystal's structure and ground state.", "The gap in r²SCAN+U may be too narrow, but a U on Mo or W can also open a gap in a crystal that is really a metal.", "r²SCAN+U can choose the wrong magnetic order, or give one to a crystal that really has none."], "caution": "Some of these results are doubtful; see the notes after them.", "values": {"anisotropy_constant_MJ_per_m3": -3.76, "anisotropy_energy_meV_per_magnetic_atom": -3.2, "easy_plane_at_right_angles_to": "c", "direction_is_clear_of_the_known_error": null, "spin_magnetisation_T": 0.17, "orbital_moments_μB": {"spins along c": {"Mo": -0.058, "F": 0.002}, "spins along a": {"Mo": -0.147, "F": -0.002}}}, "structure": {"cell": {"a": 5.803, "c": 4.653}, "sites": [["K", "2d", "1/3", "2/3", 0.3002], ["Mo", "1a", 0, 0, 0], ["F", "6i", 0.1621, 0.8379, 0.7641]], "relaxed_in": "r²SCAN+U (U = 2.7 eV on Mo)", "starting_structure": "a calculated one, made by putting other elements into a structure from the Materials Project or the Crystallography Open Database and relaxing it with the learned potential PET-OMat"}, "ground_state": {"method": "r²SCAN+U", "program": "dft", "energy_above_hull_meV_per_atom": 0, "magnetic_order": "ferromagnetic", "kind_of_order_is_decided_in_this_method": false}, "notes_on_the_results": {"notes": ["These values may be far off, even in sign, since it is an insulator whose Mo has 2 of one spin's d orbitals, and none of the other's, over 80% full.", "Spin–orbit coupling is added to the collinear state by second variation, and then self-consistently. In r²SCAN the spin moments within atomic spheres are Mo 1.09, F 0.04 μB. This calculation leaves out the U, so its moments and gap differ from the ground state's. Without spin–orbit coupling, and on a rough k-mesh, the gap is about 0.5 eV. With the coupling, the narrowest in the self-consistent runs is 0.47 eV.", "The spins come out lying in the plane at right angles to c. Along c they cost 3.18 meV per magnetic atom more, so K = −3.76 MJ/m³.", "In meV per magnetic atom, the energy along a less that along c is made of −3.19 from spin–orbit coupling in second variation, +0.01 from making it self-consistent and +0.00 from the dipolar fields between the atoms (without a sample's shape). Half the change in each element's spin–orbit energy is K +0.00, Mo −2.91, F −0.17. That splits what two elements cause together equally between them, and would add up to the first part if second order were exact.", "Orbital moments are means over a site's atoms, projected on orthogonalised (Löwdin) atomic orbitals, in second variation, and positive where parallel to the atom's spin.", "The anisotropy field 2|K|/M would be 55.0 T, but no field, magnetic hardness or energy product is given as a value where μ₀M is under 0.2 T.", "The dipolar part is summed over the spin density of the run without spin–orbit coupling. It leaves out each atom's field on itself, taking an atom to be all the points that lie nearest to it.", "In its projected form, r²SCAN sees the spin density only along the direction that is being tested, so a tilt of the spins away from that direction has no exchange field.", "The finest k-mesh has 1,200 points, with a smearing of 0.05 eV. The directions are compared by their free energies at that smearing. The PAW data and the cutoff, of 627 eV, are the defaults of the DFT code.", "The remaining notes are on the crystal's structure and ground state.", "The magnetic order is undecided, since the lowest states are too close to rank with confidence.", "The gap depends on the order: in r²SCAN+U and on the same k-points, another state, with opposed spins and no net moment, has a gap that is 0.08 eV wider."]}, "run_times": {"this_property": ["r²SCAN single point, 2 runs (9 atoms, spin-polarised): 11 s (80 k-points) and 12 s (150 k-points) on 8 vCPUs (Intel Xeon).", "NumPy and SciPy, dipolar sum over the spin density: 7 s on 8 vCPUs (Intel Xeon).", "r²SCAN single point with force-theorem magnetic anisotropy, continued from the converged state (9 atoms, 150 k-points, 1,200-point k-mesh for the non-self-consistent bands, spin-polarised): 2.5 min on 8 vCPUs (Intel Xeon).", "r²SCAN+SOC single point, 2 runs (9 atoms, 1,200 k-points, non-collinear): 4.3 to 8.7 min each on 8 vCPUs (Intel Xeon).", "Together these used 2.1 vCPU-hours."]}}